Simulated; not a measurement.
{"formula": "Bi2Se2S", "space_group": "Pnma", "property": "spin–orbit splittings at the band edges", "method": {"name": "r²SCAN with spin–orbit coupling", "program": "dft", "known_error": "In our tests on 11 semiconductors with no atom heavier than tellurium, r²SCAN's split-off energies were typically 5% under the measured ones (in Carrier and Wei, arXiv:cond-mat/0403409), while its gaps are usually too narrow, and its spin splittings have had only one test against measurement (Sakano et al., arXiv:1205.3005)."}, "notes": ["The bands, and so the gap, were made self-consistent with spin–orbit coupling, with no atom moved.", "The crystal has an inversion, which with time reversal keeps every level twofold, so no band's spins are split.", "Coordinates of k are in the reciprocal axes of the conventional cell.", "The remaining notes are on the crystal's structure and ground state.", "Without spin–orbit coupling, the gap in r²SCAN+rVV10 of a compound of Pb, Bi or Po can be far wider than the real one, as it is in PbTe and Bi₂Te₃.", "With spin–orbit coupling a gap in r²SCAN+rVV10 is usually too narrow, so it needn't be nearer the real one than the gap without."], "caution": "The crystal's structure or ground state is in some doubt; see the notes after the results.", "structure": {"cell": {"a": 11.647, "b": 4.084, "c": 11.368}, "sites": [["Bi", "4c", 0.0131, 0.25, 0.1656], ["Bi", "4c", 0.3387, 0.25, 0.9626], ["Se", "4c", 0.0527, 0.25, 0.6336], ["Se", "4c", 0.2217, 0.25, 0.2994], ["S", "4c", 0.3815, 0.25, 0.5546]], "relaxed_in": "r²SCAN+rVV10", "starting_structure": "a calculated one from the Materials Project"}, "values": {"r²SCAN_gap_without_the_coupling_eV": 1.29, "r²SCAN_gap_with_the_coupling_eV": 0.79, "valence_top_at": "near k = (0, 0, 0.19)", "conduction_bottom_at": "near k = (0, 0.09, 0)", "valence_spin_splitting_meV": 0, "valence_spin_splitting_coefficient_α_eV_Å": 0, "conduction_spin_splitting_meV": 0, "conduction_spin_splitting_coefficient_α_eV_Å": 0}, "ground_state": {"method": "r²SCAN+rVV10", "program": "dft", "energy_above_hull_meV_per_atom": 9, "magnetic_order": "none"}, "notes_on_the_results": {"notes": ["Without the coupling, neither edge is a threefold level that lies clear of the other bands, so no split-off energy is given.", "The remaining notes are on the crystal's structure and ground state.", "The crystal lies 9 meV per atom above another structure of this formula, one built by analogy with a form of Bi₂Te₂S, in space group R-3m.", "The ground state's band edges weren't searched for again with spin–orbit coupling, so its gap with that may be too wide."]}, "run_times": {"this_property": ["r²SCAN single point, 2 runs (20 atoms): 21 s (20 k-points) and 53 s (84 k-points) on 4 vCPUs (Intel Xeon).", "r²SCAN single point with band energies, 3 runs (20 atoms, 20 k-points): from 15 s (bands at 46 k-points) to 35 s (bands at 24 k-points) on 16 vCPUs (Intel Xeon), summing to 72 s.", "r²SCAN+SOC single point with band energies (20 atoms, 20 k-points, with a search for the band edges): 20 min on 16 vCPUs (AMD EPYC).", "Together these used 5.8 vCPU-hours."]}}